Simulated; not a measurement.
{"formula": "CuFeP2O7", "space_group": "P1", "property": "Bader charges", "method": {"name": "r²SCAN+U (U = 2.5 eV on Fe), with Bader's analysis of the density", "program": "our DFT code", "known_error": "In our tests on over 100 crystals, our DFT code's and VASP's mean charges of an element differed by 0.01 e in the median, and by about 0.3 e at most, in perchlorates, where our DFT code's match a calculation with all the electrons."}, "notes": ["Sites are numbered by element in the order of the structure's list, and are given only where an element's atoms differ by 0.05 e or more.", "A Bader charge is not an oxidation state: in a salt it's usually smaller, and in an alloy it also counts how the atoms share the space.", "Our own script averages the atoms' charges, and gives any maximum of the density on a bond between two like atoms of a non-metal or metalloid to those atoms.", "The remaining notes are on the crystal's structure and ground state.", "r²SCAN binds monovalent Cu in oxides too weakly against divalent Cu and the metal, by about 0.1 eV for each Cu atom in our test against measurement. So it makes Cu₂O unstable against CuO and Cu, though the real one is stable.", "r²SCAN+U can choose the wrong magnetic order, or give one to a crystal that really has none.", "With a U, an order of the d orbitals can distort a crystal far more than it really does."], "caution": "The crystal's structure or ground state is in some doubt; see the notes after the results.", "values": {"mean_charges_e": {"Cu": 1.21, "Fe": 1.7, "P": 3.9, "O": -1.53}, "charges_of_unlike_sites_e": {"O1": -1.49, "O2": -1.54, "O3": -1.51, "O4": -1.63, "O5": -1.5, "O6": -1.54, "O7": -1.49}, "mean_basin_volumes_Å3": {"Cu": 10.7, "Fe": 9.3, "P": 2.7, "O": 13.6}}, "structure": {"cell": {"a": 4.526, "b": 5.246, "c": 5.406, "alpha": 102.56, "beta": 99.16, "gamma": 100.17}, "sites": [["Cu", "1a", 0, 0, 0], ["Fe", "1a", 0.0027, 0.6259, 0.3877], ["P", "1a", 0.4217, 0.5039, 0.9059], ["P", "1a", 0.6048, 0.0837, 0.4915], ["O", "1a", 0.2282, 0.3736, 0.0716], ["O", "1a", 0.2493, 0.6463, 0.7397], ["O", "1a", 0.2993, 0.9255, 0.317], ["O", "1a", 0.5215, 0.2576, 0.7369], ["O", "1a", 0.7271, 0.6868, 0.0622], ["O", "1a", 0.7797, 0.2564, 0.3498], ["O", "1a", 0.8006, 0.9114, 0.6102]], "relaxed_in": "r²SCAN+U (U = 2.5 eV on Fe)", "starting_structure": "a calculated one from the Open Quantum Materials Database"}, "ground_state": {"method": "r²SCAN+U", "program": "our DFT code", "energy_above_hull_meV_per_atom": 20, "magnetic_order": "antiferromagnetic"}, "notes_on_the_results": {"notes": ["The remaining notes are on the crystal's structure and ground state.", "The crystal's relaxation began in space group C2 with 11 atoms in the primitive cell, and didn't keep that symmetry.", "The crystal has moments on Cu, which has no U, and in our tests on such compounds so narrow a gap in r²SCAN+U was typically a seventh of HSE06's."]}, "run_times": {"this_property": ["Our DFT code, r²SCAN+U single point with Bader charges (22 atoms, 384 k-points, spin-polarised): 2.6 min on 16 vCPUs (AMD EPYC)."]}}